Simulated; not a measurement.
{"formula": "PbBAsS4", "space_group": "P2_1", "property": "spin–orbit splittings at the band edges", "method": {"name": "r²SCAN with spin–orbit coupling", "program": "dft", "known_error": "In our tests on 11 semiconductors with no atom heavier than tellurium, r²SCAN's split-off energies were typically 5% under the measured ones (in Carrier and Wei, arXiv:cond-mat/0403409), while its gaps are usually too narrow, and its spin splittings have had only one test against measurement (Sakano et al., arXiv:1205.3005)."}, "notes": ["The bands, and so the gap, were made self-consistent with spin–orbit coupling, with no atom moved.", "Coordinates of k are in the reciprocal axes of the conventional cell.", "The remaining notes are on the crystal's structure and ground state.", "The gap in r²SCAN+rVV10 is typically 20 to 30% too narrow, by our tests.", "With spin–orbit coupling a gap in r²SCAN+rVV10 is usually too narrow, so it needn't be nearer the real one than the gap without."], "structure": {"cell": {"a": 5.969, "b": 6.092, "c": 9.191, "beta": 108.73}, "sites": [["Pb", "2a", 0.2395, 0, 0.43], ["B", "2a", 0.3194, 0.4489, 0.8078], ["As", "2a", 0.2056, 0.9509, 0.8253], ["S", "2a", 0.056, 0.4448, 0.8598], ["S", "2a", 0.083, 0.4475, 0.4084], ["S", "2a", 0.4705, 0.2002, 0.7826], ["S", "2a", 0.4712, 0.6982, 0.7861]], "relaxed_in": "r²SCAN+rVV10", "starting_structure": "a guess, made by putting other elements into another crystal's structure, and relaxing or resizing it with learned potentials"}, "values": {"r²SCAN_gap_without_the_coupling_eV": 2.19, "r²SCAN_gap_with_the_coupling_eV": 2.02, "valence_top_at": "near k = (0.39, 0.21, −0.03)", "conduction_bottom_at": "near k = (0.42, 0.27, 0.06)", "valence_spin_splitting_meV": 14, "conduction_spin_splitting_meV": 110}, "ground_state": {"method": "r²SCAN+rVV10", "program": "dft", "energy_above_hull_meV_per_atom": 12, "magnetic_order": "none"}, "notes_on_the_results": {"notes": ["Without the coupling, neither edge is a threefold level that lies clear of the other bands, so no split-off energy is given.", "Spins at the valence edge: the band's two branches lie 14 meV apart. The edge is a valley away from the k-points at which time reversal makes them meet, so it has no linear coefficient. Of such points the band comes nearest to the edge at the zone-boundary point k = (0.5, 0, 0), 36 meV lower, near which its branches part by 2αk, with α of 0.54 eV Å roughly along [1 0 0] and next to nothing across it.", "Spins at the conduction edge: the band's two branches lie 105 meV apart. The edge is a valley away from the k-points at which time reversal makes them meet, so it has no linear coefficient. Of such points the band comes nearest to the edge at the zone-boundary point k = (0.5, 0, 0), 137 meV higher, near which its branches part by 2αk, with α of 0.45 eV Å roughly along [3 0 −1] and 0.07 across it."]}, "run_times": {"this_property": ["r²SCAN single point (14 atoms, 30 k-points): 11 s on 4 vCPUs (Intel Xeon).", "r²SCAN single point (14 atoms, 144 k-points): 14 s on 16 vCPUs (Intel Xeon).", "r²SCAN single point with band energies, 2 runs (14 atoms, 30 k-points): 10 s (bands at 101 k-points) and 11 s (bands at 45 k-points) on 16 vCPUs (Intel Xeon).", "r²SCAN single point with band energies (14 atoms, 30 k-points, bands at 24 k-points): 20 s on 4 vCPUs (Intel Xeon).", "r²SCAN+SOC single point with band energies (14 atoms, 30 k-points, with a search for the band edges over many further k-points): 83 s on 16 vCPUs (Intel Xeon).", "Together these used 34 vCPU-minutes."]}}